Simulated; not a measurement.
{"formula": "RbCdIn6", "space_group": "P4/mmm", "property": "plasma frequency and Fermi velocity", "method": {"name": "r²SCAN", "program": "The DFT code and BoltzTraP2 26.3.1", "known_error": "In our tests on 28 metals, its plasma frequencies missed the measured ones by 13% in the median and were mostly too high, most of all in the magnets Fe and FeSn, at 1.7 and 2.6 times the measured."}, "notes": ["BoltzTraP2 interpolated the bands from 1365 irreducible k-points. The sums over the Fermi surface are at 300 K, without spin–orbit coupling. The plasma frequency is Drude's, unscreened. All electrons are taken to have one mean free path λ, which isn't calculated. Correlations that make electrons heavier are left out."], "structure": {"cell": {"a": 5.134, "c": 9.048}, "sites": [["Rb", "1a", 0, 0, 0], ["Cd", "1b", 0, 0, 0.5], ["In", "2h", 0.5, 0.5, 0.1594], ["In", "4i", 0, 0.5, 0.3284]], "relaxed_in": "r²SCAN", "starting_structure": "a calculated one from the Alexandria database"}, "values": {"plasma_frequency_eV": 3.71, "rms_fermi_velocity_1e5_m_per_s": 7.63, "resistivity_times_mean_free_path_1e-16_ohm_m2": 30.3, "lowest_plasma_frequency_eV": 2.37, "highest_plasma_frequency_eV": 4.22, "resistivity_times_mean_free_path_along_best_axis_1e-16_ohm_m2": 24.5, "resistivity_times_mean_free_path_along_worst_axis_1e-16_ohm_m2": 58.3}, "ground_state": {"method": "r²SCAN", "program": "dft", "energy_above_hull_meV_per_atom": 1, "magnetic_order": "none"}, "notes_on_the_results": {"notes": ["The plasma frequency is 4.22 eV in the ab plane and 2.37 along c, with a root mean square of 3.71. On their own k-mesh, these sums have 0.27 states per eV and atom at the Fermi level.", "The resistivity times λ is 24.5 × 10⁻¹⁶ Ω m² in the ab plane and 58.3 along c, with a harmonic mean of 30.3."]}, "run_times": {"this_property": ["r²SCAN single point with band energies, 2 runs (8 atoms, 192 k-points): 22 s (bands at 40 k-points) and 31 s (bands at 90 k-points) on 4 vCPUs (Intel Xeon).", "r²SCAN single point with band energies, 7 runs (8 atoms, 192 k-points): from 14 s (bands at 220 k-points) to 52 s (bands at 1,365 k-points) on 16 vCPUs (Intel Xeon), summing to 2.9 min.", "BoltzTraP2, band interpolation and Boltzmann transport, 5 runs (8 atoms): from 5 s (3 bands, 40 irreducible k-points) to 16 s (5 bands, 1,365 irreducible k-points) on 4 vCPUs (Intel Xeon), summing to 44 s.", "Together these used 52 vCPU-minutes."]}}